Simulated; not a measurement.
{"material": "amorphous Hf₀.₇Mg₀.₃O₁.₇ on monolayer WSe₂", "family": "amorphous insulators on monolayer channels", "design": {"channel": "WSe2", "host": "Hf", "guest": "Mg", "share": 0.3, "nitrogen": 0}, "what": "one periodic stack of amorphous Hf₀.₇Mg₀.₃O₁.₇ and monolayer WSe₂, with two interfaces", "formula": "Hf33Mg14W12H8O84Se24", "method": "A stack is periodic, with one perfect trigonal prismatic sheet of 12 formula units between the two faces of a film of the insulator. The film was melted and quenched alone by the learned potential PET-MAD, with every mass set to 25 u, and four hydrogens on each face, which extra anions balance (two H₂O in an oxide). Restraints kept it within 21 Å, the anions apart, and each hydrogen on an anion near its face. That potential, with D3's dispersion, laid the sheet on the film and set the stack's height. Then r²SCAN+rVV10 relaxed its atoms for up to about eight steps at Γ, and r²SCAN at one other k-point lined up the sheet and the film's middle by the potentials at their atoms. The insulator's edges are medians over 6 cells of the glass alone, which PET-MAD quenched and r²SCAN relaxed. They are from PBE0 with 1/ε∞ of exact exchange, in one snapshot of PET-MAD's zero-point and 300 K vibrations. The sheet is cut from the 2H crystal, as r²SCAN+rVV10 relaxes that. Its edges are the free sheet's in HSE06, each moved as spin–orbit coupling moves r²SCAN's. The code is our DFT code, but for the crystal, the spin–orbit shifts and the glass's ε∞, which are VASP's.", "check_against_measurements": {"summary": "This method failed its check, against 20 barriers for holes by photoemission on MoS₂ and WS₂ of one or more layers. A change of insulator was 1.31 eV off (root mean square), where 0.5 was allowed and predicting no change gives 1.28. The values were 1.0 eV off, and the worst, one each of TiO₂ and ZnO, 2.5 eV. Three changes of channel on silica were 0.95 eV off, against 0.57. Six conduction edges by internal photoemission were from 0.4 eV too low to 1.4 eV too high. These figures are from before hydrogen was tethered to the anions in the melt. The channel's gap, which the barrier for electrons subtracts, is unchecked, as are the density, the permittivity and the bonds.", "properties": {}}, "caveats": ["The barriers rest on the dipoles of the film's faces, which the potential and the assumed amount of hydrogen set, and the standard errors leave that out. The potential feels no long-range field, and nothing keeps a film unpolarised. So a stack's barriers are for the film's middle, between faces whose own can differ by 2 eV. An insulator that is grown on a sheet may meet it quite differently, and its screening of the sheet's gap isn't included.", "A stack has a gap if r²SCAN gives it over 0.3 eV at its one k-point. The others are averaged in, and the mean is unsound if they are the majority.", "By our own rule, a cell is partly crystallised if its cations' strongest Bragg peak is over half a perfect crystal's. Glassy ones have 0.15 to 0.4 of it, and some lie between.", "The hybrid's gaps of these glasses can miss those of real films by about 2 eV either way. Silica's is 9.9 eV against a measured 8.9 (Afanas'ev and Stesmans, 2000).", "The quick quench leaves defects in some films, such as molecules of water, or silicon with under four anions."], "this_stack": {"electron_barrier_ev": 1.709, "hole_barrier_ev": 2.613, "r2scan_gap_at_one_k_point_ev": 2.246}, "mean_of_all_stacks": {"electron_barrier_ev": 1.982, "hole_barrier_ev": 2.342, "percent_with_a_gap": 100.0}, "partly_crystallised": false, "strongest_bragg_peak_of_the_cations": 0.199, "closest_pair_across_without_hydrogen": {"atoms": "Se–O", "angstrom": 2.97}, "hydrogens_on_no_anion": 0, "oxygens_with_two_or_more_hydrogens": 0, "quench_ps": 14.4, "structure_from_learned_potential": {"lattice_angstrom": [[11.424, 0.0, 0.0], [-5.712, 9.894, 0.0], [0.0, 0.0, 24.127]], "sites_fractional": [["W", 0.167, 0.6592, 0.0629], ["Se", 0.8352, 0.3269, 0.9943], ["Se", 0.8325, 0.3249, 0.1314], ["W", 0.3343, 0.9919, 0.0621], ["Se", 0.0004, 0.6587, 0.9938], ["Se", 0.0007, 0.6595, 0.1321], ["W", 0.1671, 0.1595, 0.0629], ["Se", 0.8337, 0.8249, 0.9936], ["Se", 0.8346, 0.826, 0.1311], ["W", 0.3334, 0.4922, 0.0633], ["Se", 0.0014, 0.1599, 0.9935], ["Se", 0.0002, 0.1588, 0.1315], ["W", 0.4992, 0.8252, 0.0625], ["Se", 0.168, 0.4929, 0.994], ["Se", 0.1667, 0.4926, 0.1321], ["W", 0.5005, 0.3252, 0.0629], ["Se", 0.1665, 0.9922, 0.9945], ["Se", 0.1682, 0.9927, 0.1316], ["W", 0.6672, 0.6591, 0.0631], ["Se", 0.3342, 0.326, 0.9941], ["Se", 0.3339, 0.3249, 0.132], ["W", 0.8346, 0.9927, 0.062], ["Se", 0.5006, 0.6588, 0.9951], ["Se", 0.5002, 0.6596, 0.1317], ["W", 0.6665, 0.159, 0.0613], ["Se", 0.3332, 0.8251, 0.9933], ["Se", 0.3336, 0.8261, 0.1317], ["W", 0.8341, 0.4934, 0.0632], ["Se", 0.4999, 0.1596, 0.9927], ["Se", 0.5011, 0.1576, 0.1301], ["W", 0.0006, 0.8251, 0.0628], ["Se", 0.6671, 0.4926, 0.9941], ["Se", 0.6663, 0.4919, 0.1323], ["W", 0.0012, 0.326, 0.0629], ["Se", 0.6668, 0.9913, 0.9931], ["Se", 0.6663, 0.9931, 0.1299], ["O", 0.5398, 0.101, 0.848], ["Hf", 0.314, 0.5074, 0.5752], ["Hf", 0.3578, 0.2276, 0.2909], ["O", 0.3007, 0.1851, 0.7633], ["Mg", 0.6932, 0.2378, 0.6726], ["Hf", 0.0197, 0.2706, 0.6655], ["Hf", 0.0017, 0.5344, 0.8079], ["Mg", 0.3873, 0.1226, 0.8207], ["Hf", 0.3539, 0.5788, 0.3023], ["Hf", 0.4987, 0.9455, 0.7929], ["O", 0.1258, 0.1426, 0.5202], ["O", 0.5585, 0.8262, 0.6186], ["O", 0.4071, 0.9634, 0.4189], ["O", 0.4135, 0.4316, 0.2851], ["O", 0.6412, 0.0827, 0.6163], ["O", 0.8258, 0.5646, 0.442], ["O", 0.7288, 0.5418, 0.5591], ["O", 0.2175, 0.0452, 0.5963], ["Hf", 0.6966, 0.273, 0.8153], ["O", 0.3057, 0.4007, 0.4801], ["O", 0.5475, 0.326, 0.8023], ["O", 0.654, 0.9196, 0.8138], ["O", 0.3617, 0.7733, 0.8429], ["O", 0.5134, 0.3662, 0.4626], ["Hf", 0.9749, 0.4452, 0.5762], ["O", 0.6962, 0.78, 0.4677], ["O", 0.7531, 0.8737, 0.7044], ["O", 0.168, 0.0732, 0.2935], ["O", 0.0132, 0.8458, 0.402], ["O", 0.4347, 0.0982, 0.6697], ["O", 0.7779, 0.9358, 0.2469], ["O", 0.8173, 0.4369, 0.7631], ["O", 0.075, 0.7237, 0.8223], ["O", 0.8889, 0.3452, 0.6442], ["Hf", 0.6322, 0.5498, 0.2932], ["Hf", 0.4666, 0.1794, 0.4123], ["Hf", 0.5989, 0.7749, 0.5359], ["O", 0.6497, 0.1329, 0.7513], ["O", 0.502, 0.619, 0.8737], ["O", 0.1136, 0.3584, 0.7328], ["O", 0.4173, 0.3479, 0.6859], ["O", 0.8478, 0.1173, 0.4718], ["Mg", 0.128, 0.0588, 0.7982], ["O", 0.5755, 0.9317, 0.5009], ["Hf", 0.0408, 0.2291, 0.4715], ["Mg", 0.23, 0.5439, 0.7027], ["O", 0.6787, 0.4081, 0.3075], ["O", 0.8188, 0.9191, 0.3616], ["O", 0.6021, 0.577, 0.754], ["O", 0.1012, 0.1448, 0.6573], ["Mg", 0.7859, 0.7182, 0.4154], ["O", 0.5247, 0.2966, 0.5587], ["O", 0.3692, 0.6662, 0.5119], ["Hf", 0.3544, 0.267, 0.5187], ["O", 0.0241, 0.6335, 0.5785], ["Mg", 0.8239, 0.7211, 0.5873], ["O", 0.3572, 0.7562, 0.3076], ["O", 0.6733, 0.3998, 0.6637], ["Mg", 0.7258, 0.1289, 0.5309], ["O", 0.675, 0.6328, 0.6546], ["Hf", 0.745, 0.9855, 0.6373], ["O", 0.1155, 0.9647, 0.7274], ["O", 0.4782, 0.2334, 0.2351], ["Mg", 0.0267, 0.6608, 0.4162], ["Hf", 0.5541, 0.4443, 0.6143], ["O", 0.1282, 0.4853, 0.8452], ["O", 0.3642, 0.5575, 0.3836], ["O", 0.3305, 0.3464, 0.5899], ["Hf", 0.1439, 0.8013, 0.7434], ["O", 0.6313, 0.5856, 0.3713], ["O", 0.1607, 0.4615, 0.285], ["O", 0.7857, 0.8773, 0.5785], ["O", 0.3176, 0.105, 0.4717], ["O", 0.5876, 0.0255, 0.2672], ["Hf", 0.5522, 0.7021, 0.6991], ["O", 0.3904, 0.5951, 0.7564], ["Hf", 0.2822, 0.138, 0.68], ["O", 0.9129, 0.1327, 0.5913], ["Hf", 0.0202, 0.0253, 0.5873], ["O", 0.4557, 0.1144, 0.3308], ["Hf", 0.1449, 0.8353, 0.5871], ["O", 0.3855, 0.2753, 0.3725], ["Hf", 0.4396, 0.9339, 0.6462], ["O", 0.3228, 0.9426, 0.7755], ["O", 0.2113, 0.6841, 0.4356], ["O", 0.14, 0.452, 0.6217], ["O", 0.3861, 0.588, 0.6505], ["O", 0.9691, 0.5029, 0.3643], ["O", 0.9863, 0.8712, 0.5289], ["O", 0.8086, 0.7023, 0.2687], ["O", 0.6626, 0.2756, 0.427], ["O", 0.2883, 0.3795, 0.8255], ["O", 0.6286, 0.9752, 0.3694], ["O", 0.49, 0.8566, 0.7146], ["O", 0.1227, 0.6108, 0.7393], ["O", 0.1013, 0.4166, 0.5162], ["Hf", 0.3571, 0.8415, 0.4878], ["Mg", 0.7184, 0.946, 0.4332], ["O", 0.1806, 0.8438, 0.4984], ["Hf", 0.8105, 0.0724, 0.7786], ["O", 0.5465, 0.6787, 0.266], ["Hf", 0.0209, 0.0137, 0.3486], ["Hf", 0.4264, 0.3896, 0.77], ["Mg", 0.4565, 0.4553, 0.4077], ["O", 0.8682, 0.2471, 0.8176], ["O", 0.9238, 0.7039, 0.7276], ["O", 0.8068, 0.2417, 0.3048], ["Hf", 0.7449, 0.5435, 0.7216], ["O", 0.9826, 0.8498, 0.6296], ["Hf", 0.1127, 0.9656, 0.4689], ["O", 0.0855, 0.1075, 0.4194], ["Hf", 0.0026, 0.3633, 0.3322], ["Hf", 0.3343, 0.5757, 0.8345], ["O", 0.9776, 0.1621, 0.3248], ["Hf", 0.775, 0.0466, 0.3103], ["Hf", 0.4536, 0.9354, 0.34], ["O", 0.8317, 0.4392, 0.8679], ["O", 0.9873, 0.0983, 0.8003], ["O", 0.3502, 0.8796, 0.57], ["Mg", 0.0816, 0.3015, 0.8119], ["Hf", 0.6991, 0.4165, 0.498], ["O", 0.8055, 0.3314, 0.5299], ["Mg", 0.776, 0.4296, 0.376], ["O", 0.2283, 0.8263, 0.6626], ["O", 0.8456, 0.1276, 0.6984], ["O", 0.088, 0.3611, 0.4074], ["Mg", 0.6268, 0.2306, 0.2751], ["Hf", 0.2394, 0.5293, 0.4471], ["O", 0.2247, 0.0632, 0.8632], ["O", 0.5196, 0.5822, 0.5612], ["Mg", 0.9255, 0.866, 0.7038], ["H", 0.8131, 0.7844, 0.2554], ["H", 0.7856, 0.9621, 0.2085], ["H", 0.5615, 0.9781, 0.2323], ["H", 0.6104, 0.7729, 0.2583], ["H", 0.5789, 0.7089, 0.8706], ["H", 0.8484, 0.4236, 0.9057], ["H", 0.1955, 0.0107, 0.8965], ["H", 0.2771, 0.7746, 0.8456]]}, "structure_after_r2scan": {"lattice_angstrom": [[11.424, 0.0, 0.0], [-5.712, 9.894, 0.0], [0.0, 0.0, 24.127]], "sites_fractional": [["W", 0.0822, 0.5762, 0.0609], ["Se", 0.747, 0.2436, 0.9909], ["Se", 0.7461, 0.2426, 0.1299], ["W", 0.2477, 0.9092, 0.0598], ["Se", 0.9153, 0.5775, 0.993], ["Se", 0.9146, 0.5771, 0.1299], ["W", 0.0833, 0.077, 0.06], ["Se", 0.7479, 0.7432, 0.9904], ["Se", 0.7468, 0.7432, 0.1293], ["W", 0.246, 0.4078, 0.061], ["Se", 0.9155, 0.0776, 0.9909], ["Se", 0.9161, 0.078, 0.1276], ["W", 0.4136, 0.7426, 0.0599], ["Se", 0.081, 0.4096, 0.9911], ["Se", 0.0801, 0.4091, 0.1303], ["W", 0.4149, 0.2435, 0.0604], ["Se", 0.0808, 0.9096, 0.9909], ["Se", 0.082, 0.9102, 0.1297], ["W", 0.581, 0.5768, 0.0597], ["Se", 0.2486, 0.2438, 0.9908], ["Se", 0.2489, 0.2424, 0.1302], ["W", 0.7472, 0.9093, 0.0595], ["Se", 0.4111, 0.5736, 0.9914], ["Se", 0.4136, 0.5759, 0.1294], ["W", 0.5802, 0.0761, 0.0599], ["Se", 0.2472, 0.742, 0.9906], ["Se", 0.2486, 0.7437, 0.1297], ["W", 0.7465, 0.4096, 0.0608], ["Se", 0.4143, 0.0766, 0.9906], ["Se", 0.4135, 0.0755, 0.1292], ["W", 0.9142, 0.7446, 0.0606], ["Se", 0.5811, 0.4099, 0.9907], ["Se", 0.5805, 0.4111, 0.1297], ["W", 0.9139, 0.2447, 0.0601], ["Se", 0.5803, 0.9094, 0.9904], ["Se", 0.5804, 0.9093, 0.1289], ["O", 0.5638, 0.1335, 0.8483], ["Hf", 0.3359, 0.528, 0.5756], ["Hf", 0.38, 0.2387, 0.2905], ["O", 0.3191, 0.2127, 0.7656], ["Mg", 0.7171, 0.2631, 0.6737], ["Hf", 0.0477, 0.2932, 0.6679], ["Hf", 0.0277, 0.555, 0.8071], ["Mg", 0.4086, 0.1491, 0.8213], ["Hf", 0.3709, 0.5909, 0.3009], ["Hf", 0.527, 0.9785, 0.7936], ["O", 0.1494, 0.1625, 0.5213], ["O", 0.5818, 0.8496, 0.6198], ["O", 0.4243, 0.978, 0.4191], ["O", 0.4311, 0.4422, 0.2849], ["O", 0.6672, 0.1071, 0.6172], ["O", 0.8424, 0.5813, 0.4391], ["O", 0.7515, 0.5665, 0.5574], ["O", 0.2422, 0.0661, 0.5981], ["Hf", 0.7206, 0.3066, 0.8165], ["O", 0.3257, 0.4182, 0.4792], ["O", 0.5724, 0.3557, 0.7998], ["O", 0.6846, 0.958, 0.8172], ["O", 0.3851, 0.8046, 0.841], ["O", 0.5342, 0.3839, 0.462], ["Hf", 0.9969, 0.4652, 0.5784], ["O", 0.716, 0.7986, 0.4694], ["O", 0.7757, 0.8924, 0.7035], ["O", 0.1894, 0.0873, 0.2955], ["O", 0.039, 0.8648, 0.4024], ["O", 0.4616, 0.1232, 0.6706], ["O", 0.7934, 0.9453, 0.248], ["O", 0.8413, 0.4585, 0.7604], ["O", 0.1054, 0.7464, 0.8229], ["O", 0.9127, 0.3637, 0.646], ["Hf", 0.6457, 0.5614, 0.2943], ["Hf", 0.4862, 0.1954, 0.4127], ["Hf", 0.6208, 0.798, 0.5376], ["O", 0.6797, 0.164, 0.7531], ["O", 0.543, 0.689, 0.8783], ["O", 0.1465, 0.3831, 0.7349], ["O", 0.4411, 0.3683, 0.6855], ["O", 0.8675, 0.1351, 0.4746], ["Mg", 0.1473, 0.0809, 0.8005], ["O", 0.5942, 0.9516, 0.5013], ["Hf", 0.0602, 0.2463, 0.4734], ["Mg", 0.2563, 0.5692, 0.7043], ["O", 0.6867, 0.4154, 0.3096], ["O", 0.8391, 0.9329, 0.364], ["O", 0.6266, 0.6018, 0.7539], ["O", 0.1302, 0.1692, 0.659], ["Mg", 0.7994, 0.7366, 0.4137], ["O", 0.5486, 0.3191, 0.5583], ["O", 0.3877, 0.6841, 0.5117], ["Hf", 0.3765, 0.2866, 0.5188], ["O", 0.0468, 0.654, 0.5815], ["Mg", 0.8489, 0.7459, 0.5866], ["O", 0.3793, 0.7702, 0.309], ["O", 0.6985, 0.4243, 0.6624], ["Mg", 0.7404, 0.1508, 0.5304], ["O", 0.6985, 0.6543, 0.6542], ["Hf", 0.77, 0.0097, 0.6391], ["O", 0.1365, 0.9867, 0.73], ["O", 0.4944, 0.2373, 0.2329], ["Mg", 0.043, 0.6765, 0.4129], ["Hf", 0.5776, 0.4674, 0.6139], ["O", 0.1629, 0.5201, 0.8453], ["O", 0.3757, 0.5685, 0.3825], ["O", 0.3538, 0.3685, 0.5895], ["Hf", 0.1683, 0.8252, 0.7449], ["O", 0.642, 0.6022, 0.3713], ["O", 0.1784, 0.4748, 0.284], ["O", 0.8073, 0.9011, 0.5791], ["O", 0.3385, 0.123, 0.4724], ["O", 0.6068, 0.0373, 0.268], ["Hf", 0.5774, 0.7262, 0.6991], ["O", 0.4181, 0.6245, 0.7584], ["Hf", 0.307, 0.1599, 0.6823], ["O", 0.9418, 0.1558, 0.5947], ["Hf", 0.0467, 0.0485, 0.5891], ["O", 0.477, 0.13, 0.3313], ["Hf", 0.1699, 0.8561, 0.5894], ["O", 0.4028, 0.2881, 0.3728], ["Hf", 0.4649, 0.9579, 0.6471], ["O", 0.3499, 0.9731, 0.7744], ["O", 0.2257, 0.6994, 0.4369], ["O", 0.1633, 0.4723, 0.6228], ["O", 0.4096, 0.6089, 0.6513], ["O", 0.9873, 0.5166, 0.3626], ["O", 0.0069, 0.8927, 0.53], ["O", 0.8245, 0.7129, 0.2713], ["O", 0.6822, 0.2882, 0.4291], ["O", 0.3285, 0.4173, 0.8308], ["O", 0.6473, 0.9894, 0.3705], ["O", 0.5198, 0.8864, 0.7156], ["O", 0.142, 0.6323, 0.7375], ["O", 0.1213, 0.4337, 0.5175], ["Hf", 0.3755, 0.8579, 0.489], ["Mg", 0.7382, 0.9648, 0.4351], ["O", 0.2036, 0.8653, 0.5015], ["Hf", 0.8426, 0.113, 0.7836], ["O", 0.5618, 0.6876, 0.2622], ["Hf", 0.0416, 0.0298, 0.3503], ["Hf", 0.4493, 0.4175, 0.7691], ["Mg", 0.469, 0.4676, 0.4078], ["O", 0.9002, 0.2903, 0.8197], ["O", 0.9473, 0.7257, 0.7292], ["O", 0.8243, 0.2544, 0.3059], ["Hf", 0.7685, 0.5664, 0.7213], ["O", 0.0065, 0.8723, 0.6309], ["Hf", 0.1336, 0.9831, 0.4701], ["O", 0.1025, 0.1242, 0.4211], ["Hf", 0.0215, 0.376, 0.3319], ["Hf", 0.3711, 0.6129, 0.8378], ["O", 0.9959, 0.1752, 0.3252], ["Hf", 0.7929, 0.0582, 0.311], ["Hf", 0.4731, 0.9502, 0.3406], ["O", 0.8527, 0.4787, 0.8646], ["O", 0.0167, 0.1341, 0.8068], ["O", 0.3741, 0.8991, 0.5714], ["Mg", 0.121, 0.3364, 0.8156], ["Hf", 0.7206, 0.438, 0.4978], ["O", 0.8282, 0.3548, 0.5311], ["Mg", 0.794, 0.4381, 0.3757], ["O", 0.2549, 0.8505, 0.6643], ["O", 0.8757, 0.148, 0.7019], ["O", 0.1014, 0.3755, 0.4086], ["Mg", 0.6456, 0.2419, 0.2738], ["Hf", 0.2555, 0.545, 0.4471], ["O", 0.2434, 0.0751, 0.865], ["O", 0.541, 0.605, 0.5617], ["Mg", 0.9477, 0.8864, 0.7048], ["H", 0.8311, 0.7943, 0.2561], ["H", 0.8162, 0.977, 0.2102], ["H", 0.5782, 0.9859, 0.2339], ["H", 0.627, 0.7815, 0.254], ["H", 0.6147, 0.7798, 0.8696], ["H", 0.8632, 0.4964, 0.9039], ["H", 0.2129, 0.9963, 0.8878], ["H", 0.2976, 0.8008, 0.8425]]}, "definitions": "The barrier for holes is the channel's valence edge less the insulator's, and that for electrons is the insulator's conduction edge less the channel's. By our own rule, the glass's valence edge passes over one filled level for every 20 anions, which in oxides usually puts it 0.2 to 0.7 eV under the highest, and with nitrogen can put it further. Its conduction edge passes over up to as many empty levels that are spread over fewer than ten atoms.", "run_times": ["r²SCAN and HSE06 on the channel in our DFT code, 2 runs (3 to 12 atoms): 24 to 45 s each on 16 vCPUs (AMD EPYC, Intel Xeon).", "melt, quench and vibrations of the glass with PET-MAD, 6 runs (108 atoms): 838 to 2,374 s each on 4 vCPUs (AMD EPYC, Intel Xeon).", "r²SCAN relaxation of the glass in our DFT code, 6 runs (108 atoms): 96 to 877 s each on 16 vCPUs (AMD EPYC).", "levels of the glass in our DFT code, once with HSE06 and twice with dielectric-dependent PBE0, 6 runs (108 atoms): 447 to 866 s each on 16 vCPUs (AMD EPYC).", "melt and quench of the film with PET-MAD, 16 runs (139 atoms): 1,595 to 2,445 s each on 4 vCPUs (AMD EPYC).", "relaxation of the sheet on the film with PET-MAD and D3, 16 runs (175 atoms): 423 to 785 s each on 4 vCPUs (AMD EPYC).", "r²SCAN+rVV10 relaxation of the stack in our DFT code, 16 runs (175 atoms): 116 to 274 s each on 16 vCPUs (AMD EPYC, Intel Xeon)."]}